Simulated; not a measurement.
{"formula": "SrAu2GaAl", "space_group": "P4/nmm", "property": "relaxed structure and formation energy", "method": {"name": "r²SCAN", "program": "our DFT code", "known_error": "On alloys and other crystals with few anions or none in our tests, it missed measured formation enthalpies by 0.05 eV per atom and volumes by 1.5% on average. Its competing phases and elements may have used one too. Put on one zero, their energies agreed within 0.13 meV per atom in nine of ten, but about one magnetic run in fifty ended in another state."}, "notes": ["A learned potential took the relaxation's first steps, and DFT finished it. No distortion of lower symmetry was looked for, except any that an order of spins or orbitals brings, so the crystal may be unstable against one.", "The values with spin–orbit coupling rest on a further run, with no atom moved. All the others leave it out. In our tests on six compounds, our DFT code and VASP differed by 0.01 eV per atom on average in the coupling's effect on the formation energy.", "The hull is built from a list of measured and predicted phases of these elements, in the same method. Most of those were relaxed by a learned potential and then loosely by DFT, which in a few left the potential's cell as it was.", "In our tests the cohesive energies of 22 transition metals missed by 0.4 eV per atom on average, and a compound carries its elements' errors in proportion.", "The states at the Fermi level are averaged over about 0.1 eV.", "A label such as Au1 counts that element's sites, in the structure's order.", "The formation energy is relative to fcc Sr (ferromagnetic in r²SCAN, unlike the real metal; the moments lower that metal by about 8 meV per Sr atom), fcc Au, α-Ga and fcc Al.", "Our list of phases has no other structure of this formula, so none was compared."], "values": {"formation_energy_eV_per_atom": -0.676, "energy_above_hull_meV_per_atom": 2, "cohesive_energy_eV_per_atom": 3.69, "band_gap_eV": 0.0, "states_at_fermi_level_per_eV_per_atom": 0.42, "unenhanced_sommerfeld_coefficient_mJ_per_K2_per_mol_of_atoms": 0.98, "density_g_per_cm3": 9.01, "volume_Å3_per_atom": 21.3, "magnetic_order": "none", "formation_energy_with_spin_orbit_eV_per_atom": -0.698, "band_gap_with_spin_orbit_eV": 0.0, "states_at_fermi_level_with_spin_orbit_per_eV_per_atom": 0.42, "dimensions_of_bonding": 3, "is_polar": false, "nearest_neighbours_Å": {"Au–Al": 2.61, "Au–Ga": 2.61, "Sr–Ga": 3.41}, "neighbours": {"Sr": "4 Ga at 3.41 Å, 8 Au (4 at 3.43 and 4 at 3.45 Å) and 4 Al at 3.51 Å", "Au1": "4 Ga at 2.62 Å, 4 Au at 3.17 Å and 4 Sr at 3.43 Å [distorted cuboctahedron]", "Au2": "4 Al at 2.61 Å, 1 Ga at 2.61 Å and 4 Sr at 3.45 Å", "Ga": "5 Au (1 at 2.61 and 4 at 2.62 Å) and 4 Sr at 3.41 Å", "Al": "4 Au at 2.61 Å, 4 Al at 3.17 Å and 4 Sr at 3.51 Å"}, "lowest_mixture_of_other_formulas": [{"formula": "SrAu3Al2", "space_group": "Pnma", "share_of_atoms": 0.4, "formation_energy_eV_per_atom": -0.698, "structure_is_from": "the Materials Project"}, {"formula": "SrAuGa3", "space_group": "Cmcm", "share_of_atoms": 0.333, "formation_energy_eV_per_atom": -0.593, "structure_is_by_analogy": true}, {"formula": "SrAu2Al", "space_group": "Pnma", "share_of_atoms": 0.267, "formation_energy_eV_per_atom": -0.754, "structure_is_by_analogy": true}], "energy_above_that_mixture_meV_per_atom": 2}, "structure": {"origin_choice": 2, "cell": {"a": 4.484, "c": 10.597}, "sites": [["Sr", "2c", 0.25, 0.25, 0.245], ["Au", "2a", 0.75, 0.25, 0], ["Au", "2c", 0.25, 0.25, 0.6258], ["Ga", "2c", 0.25, 0.25, 0.8723], ["Al", "2b", 0.75, 0.25, 0.5]], "relaxed_in": "r²SCAN", "before_relaxation": {"source": "a calculated one from the Open Quantum Materials Database", "space_group": "P4/nmm", "origin_choice": 2, "cell": {"a": 4.508, "c": 10.763}, "sites": [["Sr", "2c", 0.25, 0.25, 0.2468], ["Au", "2a", 0.75, 0.25, 0], ["Au", "2c", 0.25, 0.25, 0.6257], ["Ga", "2c", 0.25, 0.25, 0.8702], ["Al", "2b", 0.75, 0.25, 0.5]]}}, "notes_on_the_results": {"notes": ["The relaxed crystal is itself among the listed phases, one from OQMD.", "No lower state came from starting with parallel spins."]}, "run_times": {"relaxation_and_ground_state": ["The learned potential PET-MAD, first guess at the structure, which DFT may not use (10 atoms): 14 s on 4 vCPUs (Intel Xeon).", "Our DFT code, r²SCAN single point, 5 runs (10 atoms): from 12 s (144 k-points, light settings) to 21 s (432 k-points) on 4 vCPUs (AMD EPYC), summing to 84 s.", "Our DFT code, r²SCAN relaxation (10 atoms, 196 k-points, 5 steps): 12 s on 16 vCPUs (AMD EPYC).", "Our DFT code, r²SCAN single point with band energies (10 atoms, 216 k-points, bands at 121 k-points): 13 s on 16 vCPUs (AMD EPYC).", "Our DFT code, r²SCAN single point with density of states (10 atoms, 147 k-points, 1,176-point k-mesh for the density of states): 10 s on 16 vCPUs (AMD EPYC).", "Our DFT code, r²SCAN+SOC single point with density of states (10 atoms, 147 k-points, 1,176-point k-mesh for the density of states): 29 s on 16 vCPUs (AMD EPYC).", "Together these used 24 vCPU-minutes."]}}